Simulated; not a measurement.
{"formula": "NaCuIn2Te4", "space_group": "I-4", "property": "relaxed structure and formation energy", "method": {"name": "r²SCAN+rVV10", "program": "dft"}, "notes": ["A learned potential took the relaxation's first steps, and DFT finished it. No distortion of lower symmetry was looked for, except any that an order of spins or orbitals brings, so the crystal may be unstable against one.", "The values with spin–orbit coupling rest on a further run, with no atom moved. All the others leave it out.", "The hull is built from a list of measured and predicted phases of these elements, in the same method. Most of those were relaxed by a learned potential and then loosely by DFT, which in a few left the potential's cell as it was.", "In our tests the cohesive energies of 22 transition metals missed by 0.4 eV per atom on average, and a compound carries its elements' errors in proportion.", "A label such as In1 counts that element's sites, in the structure's order.", "The formation energy is relative to bcc Na, fcc Cu, fcc In and trigonal Te.", "Our list of phases has no other structure of this formula, so none was compared.", "r²SCAN+rVV10 puts Cu's and Ag's filled d levels too high, so such a compound's gap is typically 0.6 to 1.1 eV too narrow, and can close.", "With spin–orbit coupling a gap in r²SCAN+rVV10 is usually too narrow, so it needn't be nearer the real one than the gap without."], "values": {"formation_energy_eV_per_atom": -0.482, "energy_above_hull_meV_per_atom": 49, "cohesive_energy_eV_per_atom": 3.05, "band_gap_eV": 0.76, "gap_is_direct": true, "least_direct_gap_eV": 0.76, "density_g_per_cm3": 5.14, "volume_Å3_per_atom": 33.39, "magnetic_order": "none", "formation_energy_with_spin_orbit_eV_per_atom": -0.477, "band_gap_with_spin_orbit_eV": 0.59, "least_direct_gap_with_spin_orbit_eV": 0.59, "dimensions_of_bonding": 3, "is_polar": false, "nearest_neighbours_Å": {"Cu–Te": 2.6, "In–Te": 2.81, "Na–Te": 2.95}, "neighbours": {"Na": "4 Te at 2.95 Å [NaTe₄ tetrahedron]", "Cu": "4 Te at 2.60 Å [CuTe₄ tetrahedron]", "In1": "4 Te at 2.81 Å [InTe₄ tetrahedron, angles 103 to 113°]", "In2": "4 Te at 2.83 Å [InTe₄ tetrahedron, angles 105 to 118°]", "Te": "1 Cu at 2.60 Å, 2 In at 2.81 and 2.83 Å and 1 Na at 2.95 Å"}, "lowest_mixture_of_other_formulas": [{"formula": "CuInTe2", "space_group": "I-42d", "share_of_atoms": 0.5, "formation_energy_eV_per_atom": -0.333, "structure_is_from": "the Materials Project"}, {"formula": "NaInTe2", "space_group": "I4/mcm", "share_of_atoms": 0.5, "formation_energy_eV_per_atom": -0.729, "structure_is_from": "the Materials Project"}], "energy_above_that_mixture_meV_per_atom": 49}, "structure": {"cell": {"a": 6.458, "c": 12.81}, "sites": [["Na", "2a", 0, 0, 0], ["Cu", "2c", 0, 0.5, 0.25], ["In", "2b", 0, 0, 0.5], ["In", "2d", 0, 0.5, 0.75], ["Te", "8g", 0.2252, 0.2557, 0.364]], "relaxed_in": "r²SCAN+rVV10", "before_relaxation": {"source": "a calculated one from the Open Quantum Materials Database", "space_group": "I-4", "cell": {"a": 6.556, "c": 12.938}, "sites": [["Na", "2a", 0, 0, 0], ["Cu", "2c", 0, 0.5, 0.25], ["In", "2b", 0, 0, 0.5], ["In", "2d", 0, 0.5, 0.75], ["Te", "8g", 0.2241, 0.255, 0.3636]]}}, "notes_on_the_results": {"notes": ["Through its 4 Te, Na shares corners with 4 Cu and 8 In. Through its 4 Te, Cu shares corners with 4 Na and 8 In. Through its 4 Te, each In shares corners with 4 Na, 4 Cu and 4 In (In–Te–In 108°).", "No moments survive from a start with parallel spins.", "The band gap is direct, at Γ."], "on_the_method": {"known_error": "On compounds with a large volume per atom in our tests, it missed measured formation enthalpies by 0.06 eV per atom and volumes by 1.7% on average. Its competing phases and elements may have used any of our builds. Put on one zero, their energies agreed within 0.13 meV per atom in nine of ten, but about one magnetic run in fifty ended in another state."}}, "run_times": {"relaxation_and_ground_state": ["The learned potential PET-MAD, first guess at the structure, which DFT may not use (8 atoms): 13 s on 4 vCPUs (AMD EPYC).", "r²SCAN+rVV10 single point, 3 runs (8 atoms): from 12 s (4×4×4 k-mesh) to 15 s (32 k-points, spin-polarised) on 4 vCPUs, summing to 41 s.", "r²SCAN+rVV10 relaxation (8 atoms, 75 k-points, 5 steps): 7 s on 16 vCPUs (AMD EPYC).", "r²SCAN+rVV10 single point with band energies (8 atoms, 5×5×5 k-mesh, bands at 80 k-points): 8 s on 16 vCPUs (Intel Xeon).", "r²SCAN+rVV10 single point with band energies (8 atoms, 5×5×5 k-mesh, bands at 3 k-points): 18 s on 4 vCPUs (Intel Xeon).", "r²SCAN+rVV10+SOC single point with band energies, 2 runs (8 atoms, 4×4×4 k-mesh): 14 s (with a search for the band edges over many further k-points) and 18 s (bands at 9 k-points) on 16 vCPUs (Intel Xeon).", "Together these used 17 vCPU-minutes."]}}